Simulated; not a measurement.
{"formula": "Sr2ZnO3", "space_group": "Pnma", "property": "doping limits", "method": {"name": "r²SCAN supercells of the charged native defects, at one k-point, corrected for their size, and set against HSE06's band edges", "program": "VASP 6.6.1, with our DFT code for the band edges and the permittivity, and pydefect 0.10.1 for the correction", "known_error": "Where two crystals' limits differed by 0.75 eV or more, the one with the lower value had reached the higher measured carrier density in 26 of 26 p-type pairs, mostly against three oxides, and 36 of 47 n-type ones, and in wide gaps the limits can be too hopeful by 0.7 eV or more."}, "notes": ["The limits are from vacancies of Sr, Zn and O; interstitial Sr, Zn and O; the antisites O on Sr, O on Zn, Sr on O and Zn on O. Net charges are in brackets, with any spin. With its electrons paired, each is taken at its usual charges, or, if it has none, at growing charges of both signs, up to one that is too great for it, and beyond 4 only as far as its ions' full charges lead. Unpaired electrons are tried where one of those states has a level for them. A listed state needn't be the defect's stable one anywhere in the gap, and at a high charge may include carriers that the host traps beside it. The supercell has 96 atoms, and its images lie 10.0 Å apart. There, at one mean-value k-point, away from Γ, VASP relaxed 92 defect structures with PBEsol, and then, with r²SCAN, each defect's best at each charge that it held. A relaxation stops, often at its first step in the second functional, once it is predicted to gain under 4 meV more in the first or 8 meV in the second, and that gain is counted. One that runs out of steps may have up to 50 meV left. The size correction (after Kumagai and Oba) uses a static permittivity of 12.6 to 13.7 by axis.", "A limit is the Fermi level at which the first of these native defects costs nothing, and says nothing of whether a dopant dissolves or is shallow.", "The remaining notes are on the crystal's structure and ground state.", "The gap in r²SCAN is typically 20 to 30% too narrow, by our tests."], "caution": "Some of these results are doubtful; see the notes after them.", "values": {"host_band_gap_eV": 4.3, "p_type_limit_above_valence_band_eV": 0.54, "n_type_limit_below_conduction_band_eV": 0.75, "growth_for_these_limits": "the best for each doping"}, "structure": {"cell": {"a": 7.222, "b": 3.485, "c": 13.917}, "sites": [["Sr", "4c", 0.0912, 0.25, 0.2175], ["Sr", "4c", 0.2196, 0.25, 0.9514], ["Zn", "4c", 0.1121, 0.25, 0.6248], ["O", "4c", 0.0197, 0.25, 0.4], ["O", "4c", 0.1655, 0.25, 0.7667], ["O", "4c", 0.363, 0.25, 0.5711]], "relaxed_in": "r²SCAN", "starting_structure": "a guess, made by putting other elements into another crystal's structure, and relaxing or resizing it with learned potentials"}, "ground_state": {"method": "r²SCAN", "program": "our DFT code", "energy_above_hull_meV_per_atom": 6, "magnetic_order": "none"}, "notes_on_the_results": {"notes": ["Aligned by the mean electrostatic potential, HSE06's valence-band top lies 0.79 eV below r²SCAN's, and its conduction-band bottom 0.22 eV above r²SCAN's, whose gap is 3.29 eV with the supercell's settings. The chemical potentials are bounded by the crystal's competing phases, calculated in our DFT code with r²SCAN at 0 K, and by O₂ at 1000 K and 1 bar, with free energies from CODATA and the NIST-JANAF tables. Any lower form of its own formula is ignored. These energies put the crystal 6 meV per atom above its competing phases of other formulas, which is within the functional's error, so it is taken as level with them, which narrows the chemical potentials' range or fixes them.", "p-type limit: 0.54 eV, counted from the valence-band top into the gap. With the Fermi level there, the O vacancy (2+) costs nothing. This is with chemical potentials, counted from the elements at 0 K, of −4.85 eV for Sr, −2.24 eV for Zn and −1.10 eV for O, in equilibrium with O₂ gas at 1000 K and 1 bar, solid SrO from the Materials Project and solid SrZnO₂ from the Materials Project.", "In that growth, with the Fermi level at the valence-band top, the formation energies, in the order in which the donors would pin it, are −1.07 eV for the O vacancy (2+), 0.42 eV for Zn on O (4+), 0.44 eV for interstitial Zn (2+), 2.46 eV for Sr on O (4+), 2.11 eV for Zn on O (3+, spin 1/2), 2.17 eV for interstitial Sr (2+), 2.76 eV for Zn on O (2+), 4.35 eV for Sr on O (3+, spin 1/2), 1.50 eV for the O vacancy (+, spin 1/2), 2.85 eV for O on Zn (+, spin 1/2), 6.07 eV for Sr on O (2+), 3.75 eV for interstitial Zn (+, spin 1/2), 5.55 eV for Zn on O (+, spin 1/2) and 9.85 eV for Sr on O (+, spin 1/2). For a lower form of Zn on O (4+) there is only a rough estimate from PBEsol, by which it would pin the Fermi level later. Around the O vacancy (2+), its nearest Zn (at first 2.01 Å away) moves about 0.7 Å outwards.", "n-type limit: 0.75 eV, counted from the conduction-band bottom into the gap. With the Fermi level there, the Zn vacancy (2−) costs nothing. This is with chemical potentials, counted from the elements at 0 K, of −2.64 eV for Sr, −0.03 eV for Zn and −3.31 eV for O, in equilibrium with solid SrO from the Materials Project, solid SrZnO₂ from the Materials Project and solid Sr₄Zn₅₁ from the Materials Project.", "In that growth, with the Fermi level at the conduction-band bottom, the formation energies, in the order in which the acceptors would pin it, are −1.51 eV for the Zn vacancy (2−), −0.80 eV for the Sr vacancy (2−), 0.63 eV for O on Sr (4−), 1.58 eV for O on Zn (4−), 1.04 eV for interstitial O (2−), 1.75 eV for O on Zn (3−, spin 1/2), 1.83 eV for O on Sr (3−, spin 1/2), 2.24 eV for O on Zn (2−), 3.97 eV for Zn on O (3−, spin 1/2), 1.53 eV for the Zn vacancy (−, spin 1/2), 3.17 eV for O on Sr (2−), 3.63 eV for Zn on O (2−), 2.66 eV for interstitial O (−, spin 1/2), 3.14 eV for the Sr vacancy (−, spin 1/2), 3.78 eV for Zn on O (−, spin 1/2), 4.80 eV for O on Zn (−, spin 1/2) and 5.83 eV for O on Sr (−, spin 1/2). Where a defect costs more at a greater charge, by these energies it never takes that charge with the Fermi level in the gap. Around the Zn vacancy (2−), its 4 nearest O (at first 1.96 to 2.02 Å away) move about 0.25 Å outwards.", "HSE06 often falls short in a gap this wide. DD-RSH-CAM, a hybrid whose exact exchange follows the crystal's screening in r²SCAN, puts the band edges 5.8 eV apart, by our DFT code and without spin–orbit coupling. In oxides that is often 0.5 eV or more too wide. With its edges in place of HSE06's, the same defects would give a p-type limit of 1.60 eV and an n-type limit of 1.17 eV. In our tests on four oxides and nitrides, published n-type limits lay within about 0.2 eV of DD-RSH-CAM's, and three p-type ones between the two hybrids'.", "O on Sr (2+), O on Sr (+) and O on Zn (2+) are left out, since each doesn't hold that charge here, and takes electrons from the valence band or from distant atoms. Sr on O (2−), Sr on O (−) and Zn on O (4−) are left out, since each doesn't hold that charge here, and gives electrons to the conduction band or to distant atoms. Whether a defect holds a charge was tested only in PBEsol or r²SCAN, so a state that is left out might be held with the Fermi level between r²SCAN's band edge and HSE06's. The p-type limit lies beyond r²SCAN's own band edge, so such a state could pin the Fermi level sooner. A hole or an electron in a wide orbital that is made of a band's own states is taken to move with that band's edge from r²SCAN to HSE06. The formation energies above include that change, which is 0.79 eV for the Sr vacancy (−, spin 1/2)."]}, "run_times": {"this_property": ["Our DFT code, r²SCAN single point (24 atoms, 30 k-points): 18 s on 4 vCPUs (AMD EPYC).", "Our DFT code, HSE06 single point (24 atoms, 24 k-points): 64 s on 16 vCPUs (AMD EPYC).", "Our DFT code, r²SCAN single point with band energies (24 atoms, 72 k-points, bands at 4 k-points): 26 s on 4 vCPUs (AMD EPYC).", "Our DFT code, r²SCAN DFPT Γ-point phonons, permittivity and Born charges with their ground state (24 atoms, 30 k-points, further k-points of its own for the field's response): 78 s on 16 vCPUs (AMD EPYC).", "pydefect, finite-size charge corrections, 123 runs: 2 to 4 s each on 4 vCPUs, summing to 5.5 min.", "Our DFT code, r²SCAN DFPT permittivity and Born charges with their ground state (24 atoms, 30 k-points, further k-points of its own for the field's response): 26 s on 16 vCPUs (AMD EPYC).", "Our DFT code, RPA@r²SCAN dielectric matrix at one q-point with its ground state (24 atoms, 4 k-points, 1,461 empty bands, 150 eV screening cutoff): 70 s on 16 vCPUs (AMD EPYC).", "Our DFT code, DD-RSH-CAM single point (24 atoms, 24 k-points): 92 s on 16 vCPUs (AMD EPYC).", "Its runs, timed or not, include those on the perfect crystal, and any on an element, but not those behind its hull of competing phases."]}}